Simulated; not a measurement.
{"formula": "SrRh6Si3As", "space_group": "P-6m2", "property": "plasma frequency and Fermi velocity", "method": {"name": "r²SCAN", "program": "The DFT code and BoltzTraP2 26.3.1", "known_error": "In our tests on 28 metals, its plasma frequencies missed the measured ones by 13% in the median and were mostly too high, most of all in the magnets Fe and FeSn, at 1.7 and 2.6 times the measured."}, "notes": ["BoltzTraP2 interpolated the bands from 273 irreducible k-points. The sums over the Fermi surface are at 300 K, without spin–orbit coupling. The plasma frequency is Drude's, unscreened. All electrons are taken to have one mean free path λ, which isn't calculated. Correlations that make electrons heavier are left out."], "structure": {"cell": {"a": 7.059, "c": 3.827}, "sites": [["Sr", "1a", 0, 0, 0], ["Rh", "3j", 0.5344, 0.4656, 0], ["Rh", "3k", 0.1984, 0.8016, 0.5], ["Si", "3k", 0.7977, 0.2023, 0.5], ["As", "1c", "1/3", "2/3", 0]], "relaxed_in": "r²SCAN", "starting_structure": "a calculated one from the Open Quantum Materials Database"}, "values": {"plasma_frequency_eV": 3.36, "rms_fermi_velocity_1e5_m_per_s": 4.51, "resistivity_times_mean_free_path_1e-16_ohm_m2": 20.2, "lowest_plasma_frequency_eV": 3.34, "highest_plasma_frequency_eV": 3.39, "resistivity_times_mean_free_path_along_best_axis_1e-16_ohm_m2": 19.8, "resistivity_times_mean_free_path_along_worst_axis_1e-16_ohm_m2": 20.3}, "ground_state": {"method": "r²SCAN", "program": "dft", "energy_above_hull_meV_per_atom": 60, "magnetic_order": "none"}, "notes_on_the_results": {"notes": ["The plasma frequency is 3.34 eV in the ab plane and 3.39 along c, with a root mean square of 3.36. On their own k-mesh, these sums have 0.32 states per eV and atom at the Fermi level.", "The resistivity times λ is 20.3 × 10⁻¹⁶ Ω m² in the ab plane and 19.8 along c, with a harmonic mean of 20.2."]}, "run_times": {"this_property": ["r²SCAN single point with band energies (11 atoms, 360 k-points, bands at 56 k-points): 28 s on 4 vCPUs (AMD EPYC).", "r²SCAN single point with band energies, 4 runs (11 atoms, 360 k-points): from 13 s (bands at 126 k-points) to 28 s (bands at 320 k-points) on 16 vCPUs (AMD EPYC), summing to 88 s.", "BoltzTraP2, band interpolation and Boltzmann transport, 3 runs (11 atoms, 6 bands): from 4 s (56 irreducible k-points) to 4 s (273 irreducible k-points) on 4 vCPUs (AMD EPYC), summing to 12 s.", "Together these used 26 vCPU-minutes."]}}